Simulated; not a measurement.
{"formula": "K3NpPu3Te8", "space_group": "R-3m", "property": "electric field gradients and quadrupole couplings", "method": {"name": "r²SCAN+rVV10", "program": "dft", "known_error": "In our tests on 74 crystals, none a known magnet or with a U, 83 quadrupole couplings lay typically 10% from the measured ones, but small ones can be far off, and in four salts with nearly degenerate d orbitals Fe's Mössbauer splittings were mostly 1.6 to 3 times too large."}, "notes": ["The gradients are for atoms at rest. Vzz is the tensor's principal value of largest size. A coupling is the size of eQVzz/h, for the isotope's tabulated quadrupole moment Q (Stone, IAEA, INDC(NDS)-0833, 2021). A site's number counts its element's sites in the structure's order.", "Spin–orbit coupling is left out, which can move the gradients at and beside Np, Pu and Te. In our tests it moved some heavy elements' by next to nothing, and Bi's in Bi₂Se₃ by over half.", "The gradients are those of the magnetic state, whose order, uneven filling of the orbitals or slight distortion can give a site a gradient or an asymmetry that the structure's symmetry forbids. Where it makes a site's atoms differ, the largest is given. An NQR line leaves out the hyperfine field of that order, which would split it.", "The remaining notes are on the crystal's structure and ground state.", "A partly filled 5f shell has several states in r²SCAN, and a calculation can end in one that is up to 0.1 eV per atom above the lowest, with another gap and another ranking of the magnetic orders.", "The ground state's moments on neptunium and plutonium are the spins alone, without the orbital moments that spin–orbit coupling brings. The real moments on neptunium and plutonium, and their order, may be quite different, or they may vanish.", "Spin–orbit coupling, which is left out, splits the 5f bands of neptunium and plutonium, and may change the band gap markedly.", "With moments on an open 5f shell, the gap in r²SCAN+rVV10 was typically one to two thirds of HSE06's in our tests, both without spin–orbit coupling, which may narrow them.", "r²SCAN+rVV10 can choose the wrong magnetic order, or give one to a crystal that really has none."], "structure": {"cell": {"a": 9.068, "c": 24.37}, "sites": [["K", "9d", 0.5, 0, 0.5], ["Np", "3a", 0, 0, 0], ["Pu", "9e", 0.5, 0, 0], ["Te", "6c", 0, 0, 0.262], ["Te", "18h", 0.1629, 0.8371, 0.07]], "relaxed_in": "r²SCAN+rVV10", "starting_structure": "a calculated one from the Alexandria database"}, "values": {"sites": {"K": {"Vzz_1e21_V_per_m2": -0.79, "asymmetry": 0.16, "Vzz_axis": "along c", "isotope": "39K", "quadrupole_coupling_size_MHz": 1.15, "highest_NQR_line_MHz": 0.579}, "Np": {"Vzz_1e21_V_per_m2": null}, "Pu": {"Vzz_1e21_V_per_m2": null}, "Te1": {"Vzz_1e21_V_per_m2": 1.36, "asymmetry": 0.0}, "Te2": {"Vzz_1e21_V_per_m2": 1.29, "asymmetry": 0.12}}}, "ground_state": {"method": "r²SCAN+rVV10", "program": "dft", "energy_above_hull_meV_per_atom": 44, "magnetic_order": "ferrimagnetic"}, "notes_on_the_results": {"notes": ["In 10²¹ V/m², Vzz comes out as +6.36 (asymmetry 0.00) at Np and −8.64 (asymmetry 0.44) at Pu. That isn't given as a value, since the f shell may be partly filled, and this calculation can't be relied on for which of its orbitals are filled."]}, "run_times": {"this_property": ["r²SCAN+rVV10 single point with electric field gradients, 3 runs (15 atoms, 196 k-points, spin-polarised): 2.7 to 25 min each on 16 vCPUs (Intel Xeon), summing to 31 min."]}}